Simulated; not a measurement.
{"formula": "Sr3ZrF10", "space_group": "Cmcm", "property": "dielectric response", "method": {"name": "r²SCAN perturbation theory, at 0 K", "program": "dft"}, "notes": ["The indices and the reflectance, at normal incidence, hold well below the gap and above the vibrations, and the polarisability is by Clausius and Mossotti's relation. A single permittivity is a mean over directions, and the single index and the reflectance follow from the mean electronic permittivity. The principal indices are listed lowest first, and the birefringence is their spread.", "Tensors have x along a and y in the plane of a and b, and a Born tensor is that of the atom at its site's listed position, with a row for each direction of the field. An element's sites are numbered in the structure's order.", "The listed frequencies are harmonic, at Γ and transverse, with each degenerate set given once, and a negative one is imaginary. Stability away from Γ wasn't calculated.", "The remaining notes are on the crystal's structure and ground state.", "The gap of a halide in r²SCAN is typically 25 to 35% too narrow, by our tests."], "values": {"static_permittivity": null, "electronic_permittivity": 2.37, "ionic_permittivity": null, "refractive_index": 1.54, "principal_refractive_indices": [1.524, 1.542, 1.554], "birefringence": 0.03, "reflectance_below_the_gap": 0.045, "electronic_polarisability_Å3_per_formula_unit": 14.5, "static_permittivity_tensor": null, "electronic_permittivity_tensor": [[2.38, 0, 0], [0, 2.32, 0], [0, 0, 2.41]], "born_charges_e": [{"site": "Sr1", "mean": 2.49, "tensor": [[2.39, 0, 0], [0, 2.46, 0], [0, 0, 2.61]]}, {"site": "Sr2", "mean": 2.51, "tensor": [[2.63, -0.1, 0], [0.03, 2.43, 0], [0, 0, 2.47]]}, {"site": "Zr", "mean": 4.49, "tensor": [[4.4, 0, 0], [0, 4.22, 0], [0, 0, 4.84]]}, {"site": "F1", "mean": -1.25, "tensor": [[-1.29, 0, 0], [0, -1.21, -0.06], [0, -0.01, -1.23]]}, {"site": "F2", "mean": -1.18, "tensor": [[-1.01, 0, 0], [0, -0.9, -0.37], [0, -0.44, -1.62]]}, {"site": "F3", "mean": -1.18, "tensor": [[-1.39, 0.49, 0], [0.48, -1.25, 0], [0, 0, -0.92]]}, {"site": "F4", "mean": -1.19, "tensor": [[-1.17, 0.27, 0.17], [0.27, -1.2, -0.26], [0.17, -0.23, -1.21]]}], "infrared_active_frequencies_cm-1": [-50, 86, 93, 117, 119, 125, 132, 150, 166, 171, 182, 196, 227, 232, 235, 248, 258, 288, 299, 304, 308, 310, 314, 365, 367, 375, 375, 418, 442, 445, 466, 588], "permittivity_that_each_adds": null, "other_optical_frequencies_cm-1": [-56, 2, 57, 65, 95, 101, 103, 105, 109, 112, 118, 124, 131, 134, 148, 153, 163, 178, 185, 186, 192, 210, 227, 235, 238, 263, 264, 272, 278, 281, 295, 297, 299, 309, 320, 320, 321, 334, 351, 371, 377, 380, 388, 398, 402, 450, 454, 479, 587], "highest_polar_longitudinal_frequency_cm-1": 597}, "structure": {"cell": {"a": 10.435, "b": 12.661, "c": 5.857}, "sites": [["Sr", "4c", 0, 0.1083, 0.25], ["Sr", "8g", 0.2162, 0.3911, 0.25], ["Zr", "4c", 0, 0.6822, 0.25], ["F", "8e", 0.1367, 0, 0], ["F", "8f", 0, 0.3989, 0.0486], ["F", "8g", 0.1693, 0.5924, 0.25], ["F", "16h", 0.1222, 0.2248, 0.5304]], "relaxed_in": "r²SCAN", "starting_structure": "a guess, made by putting other elements into another crystal's structure, and relaxing or resizing it with learned potentials"}, "ground_state": {"method": "r²SCAN", "program": "dft", "energy_above_hull_meV_per_atom": 2, "magnetic_order": "none"}, "notes_on_the_results": {"notes": ["The static permittivity is too unsure to count as a result. A vibration at Γ is imaginary, at 56i cm⁻¹, so in r²SCAN the crystal would distort, unless zero-point motion or heat holds it. The ions' response holds only at a minimum. Moving the atoms along the vibration at 56i cm⁻¹ would lower the space group to C2/c. From the electrons and the real vibrations alone, the static permittivity would be 7.95 along a, 9.01 along b and 12.5 along c, with a mean of 9.82. That leaves out a polar vibration that came out imaginary or at zero, so a real crystal's value may be far higher for a field along that vibration's dipole.", "The lowest optical vibration's kinetic energy is 53% F and 47% Sr, and the highest one's 97% F.", "By site, the lowest vibration's kinetic energy is 47% Sr2, 19% F4, 18% F3 and 15% F2.", "The structure's symmetry forbids piezoelectricity."], "on_the_method": {"known_error": "In our tests against measurements, in r²SCAN, electronic permittivities under 5, in transition metals' compounds, were typically 10% off (4 crystals)."}}, "run_times": {"this_property": ["r²SCAN DFPT Γ-point phonons, permittivity and Born charges with their ground state (28 atoms, 32 k-points, further k-points of its own for the field's response): 96 s on 16 vCPUs (Intel Xeon)."]}}